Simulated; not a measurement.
{"subject": "Diffusion of one Hf adatom on monolayer 1T-PtSe₂", "series": ["Adatoms on monolayer 1T-PtSe₂, in which the adatom changes", "Hf adatoms on free-standing monolayers, in which the monolayer changes"], "substrate": "The cell has Pt₁₆Se₃₂ and one adatom, in 14.74 × 14.74 Å at 60°, and is 18.2 Å high. The sheet is free-standing, with no atom held, and its unstrained r²SCAN+rVV10 lattice constant is 3.684 Å. The clean slab was relaxed in each semilocal method, also from one random shake, which found nothing lower by over 0.02 eV.", "method": {"r²SCAN+rVV10": "Plane-wave PAW in the DFT code, with a cutoff of 570 eV (the middle of a smooth one), 2 × 2 k-points centred on Γ, Gaussian smearing of 0.01 eV extrapolated to zero, and a dipole correction. Spin is collinear, with a free moment. Each site and saddle is converged to 0.03 eV/Å on DFT's own forces, and each saddle's DFT curvature along its path is negative or nearly zero, unless a doubt says otherwise. Forces had an SCF tolerance of 1e-6 eV an atom, which is looser than the default. Each energy had the default, and the program's search for lower electronic states.", "rev-vdW-DF2": "Converged in the same way at its own lattice constant (+0.9%), with a cutoff of 420 eV. Its points began at r²SCAN+rVV10's, and it had no search of its own for other sites or paths.", "PBEsol": "Converged in the same way at its own lattice constant (+0.4%), with a cutoff of 420 eV. Its points began at r²SCAN+rVV10's, and it had no search of its own for other sites or paths.", "HSE06+D3(BJ)": "Single points on r²SCAN+rVV10's structures, at 420 eV, with the search for lower electronic states. D3 has its published weights, under which its coefficients can jump along a path, so the barriers are HSE06's without it. Only each route's highest saddle was repeated.", "search": "The learned potential PET-MAD-S v1.6.0, corrected to this case's 7 r²SCAN+rVV10 points, proposed the structures. From 8 unlike places it found 3 sites and traced 10 paths between sites. Exchange with the surface's atoms isn't covered. Every energy here is DFT's, but which sites a saddle joins, and the stability of each point in other directions, rest on that corrected potential.", "left_out": "The energies have no zero-point or thermal part, and no spin–orbit coupling. The cell is neutral, and the surface has no defects but those named."}, "known_errors": ["Against 87 measured barriers on flat faces, mostly of metals, r²SCAN+rVV10's median error is 26% (0.08 eV), more often too high than too low, which misses our mark of 20%. Between cases that share an adatom or a substrate and differ by over 0.1 eV, it has the right order in 169 of 186 pairs, with a mean error of 47% of the mean difference. The measurements have errors too, and those of different laboratories sometimes differ severalfold. Only 9 of them aren't on metals (Ge(001), Si(001), TiO2(110), graphene), and there the median error is 31% (0.09 eV), or 26% in PBEsol.", "Against 26 measured adsorption energies of metal atoms, nearly all on metals, r²SCAN+rVV10's median error is 26% (0.53 eV; always guessing the measured median gives 15%), and it binds too strongly in 21. That misses our mark of 10%.", "A harder search from other starts, begun on another potential, was made for 10 random cases of this sort. It changed 1 of 8 barriers by over 0.03 eV (+0.03 eV), and 1 more had a value in only one of the searches. Rearranged structures are only met by chance, and it met one over 0.1 eV below the usual search's lowest in none of those cases. In one its lowest site was 0.4 eV (15%) higher.", "In 5 random cases on sheets, a wider cell changed barriers by a mean of 0.01 eV (2% of their mean size) and at most 0.02 eV, and adsorption energies by a mean of 0.03 eV (1% of their mean size) and at most 0.08 eV. In 1 case the larger cell gave no barrier."], "meanings": "An adsorption energy is from the clean slab and the free atom, and is negative where the atom binds. A barrier for hopping is the highest saddle on the lowest route that was found from the adatom's lowest site to a copy of it, less that site's energy. A structure counts as rearranged, and not as a site, if an atom of the slab has left its place, or if the adatom lies over 2 Å below where it would touch the slab from above (by covalent radii).", "doubts": ["Some of these results are doubtful; see the notes after them."], "energies_eV": {"adsorption energy": {"r²SCAN+rVV10": -5.813, "rev-vdW-DF2": -5.665, "PBEsol": -6.144, "HSE06+D3(BJ)": -5.938}, "adsorption energy in the rearranged structure": {"r²SCAN+rVV10": -7.874}}, "not_found": ["r²SCAN+rVV10 has no barrier for hopping in the easiest direction, as the paths that were tried lead down into a rearranged structure."], "agreement_between_methods": ["The adsorption energy spans 0.479 eV among these 4 methods, or 8% of their mean size.", "They agree on the sign of each energy that more than one of them gives."], "sites_and_saddles_in_r²SCAN+rVV10": {"lowest site": {"nearest_neighbours_A": "1 Pt at 2.53, 1 Se at 2.53, 1 Se at 2.61, 1 Se at 2.63, 1 Pt at 2.64, 1 Se at 2.64, 1 Pt at 2.89", "height_over_the_clean_slab's_outermost_atom_A": 0.18, "most_displaced_atom_of_the_slab": "Se, by 1.07 Å, with its neighbours 1 Pt at 2.53, 1 Hf at 2.53, 1 Pt at 2.61 Å", "adatom's_Bader_charge_e": 1.94, "adatom's_Hirshfeld_moment_muB": 0.0, "highest_filled_and_lowest_empty_level_at_the_sampled_k_points_from_the_vacuum_eV": {"r²SCAN+rVV10": [-4.92, -4.48], "HSE06+D3(BJ)": [-5.14, -4.25]}, "atoms_around_the_adatom_A": "Hf 0.00 0.00 0.00; Pt 0.00 -2.13 -1.37; Se 1.87 -1.67 0.39; Se -0.21 0.18 -2.60; Se -2.57 -0.40 0.39; Pt 1.61 1.48 -1.47; Se -0.22 2.63 -0.03; Pt -2.12 1.43 -1.33"}, "rearranged structure": {"energy_over_the_lowest_site_eV": -2.061, "place": "beneath the surface", "nearest_neighbours_A": "1 Pt at 2.50, 2 Se at 2.57, 1 Se at 2.62, 1 Se at 2.71", "height_over_the_clean_slab's_outermost_atom_A": -1.04, "most_displaced_atom_of_the_slab": "Pt, by 2.09 Å, with its neighbours 2 Se at 2.37, 1 Hf at 2.50 Å", "adatom's_Bader_charge_e": 2.05, "adatom's_Hirshfeld_moment_muB": 0.0, "highest_filled_and_lowest_empty_level_at_the_sampled_k_points_from_the_vacuum_eV": {"r²SCAN+rVV10": [-5.53, -4.59]}, "atoms_around_the_adatom_A": "Hf 0.00 0.00 0.00; Pt 0.00 -1.10 -2.24; Se 2.07 0.78 1.30; Se -2.07 0.78 1.30; Se 0.00 2.00 -1.70; Se 0.00 -2.50 1.05; Pt 1.85 2.85 -0.18; Pt -1.85 2.85 -0.18; Se 2.29 -1.62 -1.94; Se -2.29 -1.62 -1.94; Pt 3.72 -0.34 -0.28; Pt -3.72 -0.34 -0.28; Pt 1.88 -3.53 -0.32; Pt -1.88 -3.53 -0.32; Se 0.00 3.93 1.14"}}, "clean_surface": {"band_edges_on_a_Γ_centred_3x3_mesh_from_the_vacuum_eV": {"r²SCAN+rVV10": [-5.95, -4.36], "HSE06+D3(BJ)": [-6.08, -4.12]}, "the_same_at_the_k_points_of_the_adatom's_runs,_which_can_miss_the_edges": {"r²SCAN+rVV10": [-5.95, -4.35], "HSE06+D3(BJ)": [-6.08, -4.12]}}, "free_atom": {"moment_muB": {"r²SCAN+rVV10": 2.0, "rev-vdW-DF2": 2.0, "PBEsol": 2.0, "HSE06+D3(BJ)": 2.0}}, "notes_on_the_results": {"doubts": ["The search met a structure in which the atom has gone beneath the surface, or displaced or reacted with its atoms, and which is 2.06 eV lower in r²SCAN+rVV10. So any barriers are those of a metastable adatom, and the barrier to that structure, which wasn't calculated, may be lower."]}, "run_times": ["r²SCAN+rVV10 scan of a sheet's lattice constant in the DFT code (3 atoms): 21 s on 8 vCPUs (AMD EPYC).", "r²SCAN+rVV10 relaxation of a clean slab (48 atoms): 189 s on 16 vCPUs (AMD EPYC).", "search for sites and paths on the learned potential PET-MAD-S v1.6.0 (49 atoms): 384 s on 8 vCPUs (AMD EPYC).", "r²SCAN+rVV10 single points that steer the search in the DFT code (49 atoms): 21 s on one H100.", "search for sites and paths on the learned potential PET-MAD-S v1.6.0, corrected to the DFT points so far, 2 runs (49 atoms): 1,481 to 3,122 s each on 8 vCPUs (AMD EPYC).", "r²SCAN+rVV10 points that settle a minimum, and its search for lower states, in the DFT code, 2 runs (49 atoms): 48 to 53 s each on one H100.", "r²SCAN+rVV10 single point of a clean slab, with the search for lower states, in the DFT code (48 atoms): 529 s on 16 vCPUs (Intel Xeon).", "r²SCAN+rVV10 states of a free atom in the DFT code (1 atoms): 61 s on 8 vCPUs (AMD EPYC).", "r²SCAN+rVV10 single point of a clean slab, for its band edges, in the DFT code (48 atoms): 19 s on 32 vCPUs (Intel Xeon).", "rev-vdW-DF2 scan of a sheet's lattice constant in the DFT code (3 atoms): 20 s on 8 vCPUs (AMD EPYC).", "rev-vdW-DF2 relaxation of a clean slab, 2 runs (48 atoms): 35 to 145 s each on 16 vCPUs (Intel Xeon, Intel Xeon Platinum 8488C).", "rev-vdW-DF2 single point of a clean slab, with the search for lower states, in the DFT code (48 atoms): 95 s on 16 vCPUs (Intel Xeon).", "rev-vdW-DF2 states of a free atom in the DFT code (1 atoms): 70 s on 8 vCPUs (Intel Xeon).", "rev-vdW-DF2 points that settle a minimum, and its search for lower states, in the DFT code (49 atoms): 26 s on one H100.", "PBEsol scan of a sheet's lattice constant in the DFT code (3 atoms): 13 s on 8 vCPUs (AMD EPYC).", "PBEsol relaxation of a clean slab, 2 runs (48 atoms): 21 to 378 s each on 16 vCPUs (AMD EPYC, Intel Xeon).", "PBEsol single point of a clean slab, with the search for lower states, in the DFT code (48 atoms): 104 s on 16 vCPUs (Intel Xeon).", "PBEsol states of a free atom in the DFT code (1 atoms): 22 s on 8 vCPUs (AMD EPYC).", "PBEsol points that settle a minimum, and its search for lower states, in the DFT code (49 atoms): 40 s on one H100.", "HSE06+D3(BJ) single point of a clean slab, with the search for lower states, in the DFT code (48 atoms): 36 s on one H100.", "HSE06+D3(BJ) states of a free atom in the DFT code (1 atoms): 47 s on 8 vCPUs (AMD EPYC 9755).", "HSE06+D3(BJ) single point of a clean slab, for its band edges, in the DFT code (48 atoms): 9 s on one H100.", "HSE06+D3(BJ) single points, with the search for lower states, in the DFT code (49 atoms): 42 s on one H100."]}